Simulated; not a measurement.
{"formula": "Sc4AgIn3", "space_group": "P4/mmm", "property": "optical response and colour of a metal", "method": {"name": "r²SCAN", "program": "dft", "known_error": "In our tests on 21 metals, its reflectance near 633 nm missed the measured one by 4 percentage points in the median, but by 19 to 28 in copper, TiN and AuAl₂, and in an earlier test by 38 in VN."}, "notes": ["The spectrum is that of independent particles, without local fields or spin–orbit coupling. The free electrons' damping isn't calculated, but taken as 0.1 eV. The transitions between bands are smeared by 0.1 eV, and their lifetimes, which would smooth peaks and dips, are left out.", "A reflectance is a flat surface's at normal incidence, and the colour is that of its mirror reflection in daylight. They and ε are means over polarisations. The film is free-standing and has that mean ε, and the sunlight is AM1.5G. The sphere is far smaller than the wavelength, and a value for a range is a mean over photon energy.", "These are the figures of the magnetic order that is given, and can change much with that order. The plasma energy and colour can be far off if the moments are false.", "The lowest plasmon is taken as the first energy at which ε₁ rises through zero with an ε₂ under 2, or under 5 if that zero is sharp. The strongest peak of energy loss can lie far higher. Over 8 eV ε₁ often grazes zero, so the plasmon can be many eV wide, and another zero could have counted. Its energy hasn't been tested against measurement.", "The remaining notes are on the crystal's structure and ground state.", "r²SCAN can give a metal moments that are too large, or that the real one lacks, and can choose the wrong order."], "caution": "The crystal's structure or ground state is in some doubt; see the notes after the results.", "structure": {"cell": {"a": 3.311, "c": 15.878}, "sites": [["Sc", "2g", 0, 0, 0.1119], ["Sc", "2g", 0, 0, 0.3696], ["Ag", "1c", 0.5, 0.5, 0], ["In", "1d", 0.5, 0.5, 0.5], ["In", "2h", 0.5, 0.5, 0.239]], "relaxed_in": "r²SCAN", "starting_structure": "a calculated one from the Alexandria database"}, "values": {"unscreened_plasma_energy_of_free_electrons_eV": 3.29, "least_unscreened_plasma_energy_over_polarisations_eV": 3.13, "polarisation_of_plasmon_and_onset": "none, as they are those of the mean ε", "lowest_plasmon_eV": 12.39, "interband_onset_eV": null, "reflectance_percent": {"450 nm": 50, "550 nm": 50, "633 nm": 49, "650 nm": 50}, "permittivity_at_633_nm": {"ε1": 1.4, "ε2": 17}, "interband_ε2": {"0.5 eV": 45, "0.75 eV": 35, "1 eV": 31, "1.25 eV": 27, "1.5 eV": 20, "2 eV": 17, "3 eV": 11, "5 eV": 11}, "colour_CIELAB": {"L*": 76, "a*": -1, "b*": 0, "C*": 1}, "sunlight_absorbed_by_an_opaque_piece_percent": 45, "daylight_through_a_10_nm_film_percent": 26, "width_of_hyperbolic_range_eV": 0.0, "absorption_of_a_small_sphere_in_water_um2_per_um3": {"400 to 700 nm": 17, "700 to 1350 nm": 6.1}, "mean_interband_ε2_from_800_to_2500_nm": 32}, "ground_state": {"method": "r²SCAN", "program": "dft", "energy_above_hull_meV_per_atom": 19, "magnetic_order": "antiferromagnetic", "kind_of_order_is_decided_in_this_method": false}, "notes_on_the_results": {"notes": ["The free electrons' plasma energy is 3.29 eV (3.4 across c and 3.1 along c). The mean ε₁ first rises through zero at 0.76 eV, but with an ε₂ of 38 that is too damped to count as a plasmon. The lowest zero that is sharp, or has little loss, is the plasmon at 12.39 eV.", "Up to 8 eV, the mean ε₂ of the transitions between bands has a local peak of 11 at 4.8 eV. It is already over 1 at 0.3 eV, the lowest energy that is looked at, so no onset is given. A clear window, in which it stays under 1 just above the plasmon, is looked for only where the plasmon lies under 5 eV.", "The absorption of a small sphere of it in water has no strong, clear peak between 0.5 and 5 eV, but rises to 46 μm² per μm³ by 5 eV. The sphere's plasmon needs ε₁ near −3.5 and a small ε₂.", "From 3.27 eV to 3.87 eV, ε₁ is negative for one polarisation and positive for another, and that is the widest of several such stretches. But to count as hyperbolic it has to be larger in size than ε₂ in both, and no such range is 0.05 eV wide. Within that stretch it comes nearest at 3.51 eV, where ε is −0.88 + 9.0i across c and 0.82 + 8.5i along c.", "The remaining notes are on the crystal's structure and ground state.", "The magnetic order is undecided, since the lowest states are too close to rank with confidence."]}, "run_times": {"this_property": ["r²SCAN single point with independent-particle optics (8 atoms, 484 k-points, 242-point k-mesh for the optics, 123 bands, k·p interpolation between the k-points, spin-polarised): 3.9 min on 4 vCPUs (AMD EPYC)."]}}